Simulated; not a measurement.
{"formula": "AgPbBrCl2", "space_group": "P2_1/m", "property": "effective masses", "method": {"name": "r²SCAN+rVV10 without spin–orbit coupling or phonons, as the bare bands' conductivity masses, averaged over each edge's carriers at 300 K", "program": "The DFT code and BoltzTraP2 26.3.1"}, "notes": ["A carrier's mass is the harmonic mean over directions.", "The distance to the next band is the least at one k-point, among the states within 0.1 eV of the edge.", "Spin–orbit coupling on its heavy atoms can change the masses markedly.", "Coordinates of k are in the reciprocal axes of the conventional cell.", "The remaining notes are on the crystal's structure and ground state.", "r²SCAN+rVV10 puts Cu's and Ag's filled d levels too high, so such a compound's gap is typically 1 to 2 eV too narrow, and can close.", "With spin–orbit coupling a gap in r²SCAN+rVV10 is usually too narrow, so it needn't be nearer the real one than the gap without."], "caution": "Some of these results are doubtful; see the notes after them.", "values": {"electron_mass_mₑ": 0.47, "electron_masses_by_direction_mₑ": {"along b": 0.4, "at 19° from a": 0.47, "at 19° from the normal to the ab plane": 0.58}, "electron_density_of_states_mass_mₑ": 0.46, "effective_density_of_conduction_states_at_300_K_per_cm3": 7.8e+18, "conduction_bottom_at": "zone-boundary point k = (0, 0, 0.5)", "distance_to_the_next_conduction_band_eV": 1.04, "hole_mass_mₑ": 3.1, "hole_masses_by_direction_mₑ": {"along b": 2.0, "normal to the bc plane": 3.0, "along c": 7.1}, "hole_density_of_states_mass_mₑ": 6.9, "effective_density_of_valence_states_at_300_K_per_cm3": 4.5e+20, "valence_top_at": "Γ", "distance_to_the_next_valence_band_eV": 0.02}, "structure": {"cell": {"a": 7.405, "b": 4.176, "c": 8.564, "beta": 91.47}, "sites": [["Ag", "2e", 0.0779, 0.25, 0.383], ["Pb", "2e", 0.3636, 0.25, 0.7962], ["Br", "2e", 0.7139, 0.25, 0.523], ["Cl", "2e", 0.3745, 0.25, 0.1252], ["Cl", "2e", 0.8866, 0.25, 0.1332]], "relaxed_in": "r²SCAN+rVV10", "starting_structure": "a calculated one from the Alexandria database"}, "ground_state": {"method": "r²SCAN+rVV10", "program": "dft", "energy_above_hull_meV_per_atom": 52, "magnetic_order": "none"}, "notes_on_the_results": {"notes": ["The valence band comes within 0.02 eV of its top at the zone-boundary point k = (0, 0, 0.5) too.", "The remaining notes are on the crystal's structure and ground state.", "The crystal's relaxation moved far from the starting structure."], "on_the_method": {"known_error": "We have no test on bands as narrow as its holes', whose masses depend strongly on the functional, and whose real carriers often hop as small polarons."}}, "run_times": {"this_property": ["r²SCAN+rVV10 single point with band energies, 6 runs (10 atoms, 36 k-points): from 8 s (bands at 259 k-points) to 19 s (bands at 285 k-points) on 16 vCPUs (Intel Xeon), summing to 83 s.", "BoltzTraP2, band interpolation and Boltzmann transport (10 atoms, 5 bands, 629 irreducible k-points): 27 s on 4 vCPUs (AMD EPYC).", "Together these used 24 vCPU-minutes."]}}